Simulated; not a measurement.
{"formula": "NbMn2Pt9", "space_group": "P4/mmm", "property": "magnetic ground state among collinear orders", "method": {"name": "r²SCAN", "program": "dft", "known_error": "On metals of V to Ni other than oxides and halides in our tests, it told rightly whether a magnet has a net moment or is an antiferromagnet in 82 of 96, made strong magnets' net moments 14% too large on average, and gave moments to 13 of 22 that have no magnetic order. Its competing phases and elements may have used any of our builds. Put on one zero, their energies agreed within 0.13 meV per atom in nine of ten, but about one magnetic run in fifty ended in another state."}, "notes": ["The moments are spins alone, and a site's is that within a sphere whose radius is about 0.4 of its atom's shortest bond.", "A label such as Pt1 counts that element's sites, in the structure's order.", "The values with spin–orbit coupling rest on a further run, with no atom moved and the spins started along c. All the others leave it out.", "The polarisation is averaged over about 0.1 eV.", "Moments that are too large can reverse the polarisation's sign, as they do in iron.", "In our tests r²SCAN made most magnetic metals' net moments too large, a few by over half. A weak moment can be several times too large, and even a large one may not be real."], "caution": "Some of these results are doubtful; see the notes after them.", "structure": {"cell": {"a": 3.936, "c": 11.796}, "sites": [["Nb", "1a", 0, 0, 0], ["Mn", "2g", 0, 0, 0.3384], ["Pt", "1c", 0.5, 0.5, 0], ["Pt", "2e", 0, 0.5, 0.5], ["Pt", "2h", 0.5, 0.5, 0.333], ["Pt", "4i", 0, 0.5, 0.1654]], "relaxed_in": "r²SCAN", "starting_structure": "a calculated one from the Alexandria database"}, "values": {"magnetic_order": "ferromagnetic", "kind_of_order_is_decided_in_this_method": false, "net_moment_μB_per_formula_unit": 9.89, "magnetisation_T": 0.63, "site_moments_μB": {"Nb": 0.03, "Mn": 4.16, "Pt1": 0.07, "Pt2": 0.25, "Pt3": 0.22, "Pt4": 0.13}, "spin_polarisation_at_fermi_level_percent": 21, "with_spin_orbit": {"sizes_of_spin_moments_μB": {"Mn": 4.14, "Pt": {"from": 0.08, "to": 0.25}}, "net_spin_moment_μB_per_formula_unit": 9.9}, "without_it_on_the_same_k_points": {"sizes_of_spin_moments_μB": {"Mn": 4.16, "Pt": {"from": 0.09, "to": 0.26}}, "net_spin_moment_μB_per_formula_unit": 10.01}, "list_of_orders": [{"order": "spins opposed in none of the Mn–Mn pairs at 3.81 Å, none at 3.94 Å and all at 7.98 Å", "energy_meV_per_magnetic_atom": -1.8}, {"order": "parallel spins", "energy_meV_per_magnetic_atom": 0}, {"order": "spins opposed in all of the Mn–Mn pairs at 3.81 Å, none at 3.94 Å and none at 7.98 Å", "energy_meV_per_magnetic_atom": 3.0}, {"order": "spins opposed in all of the Mn–Mn pairs at 3.81 Å, none at 3.94 Å and all at 7.98 Å", "energy_meV_per_magnetic_atom": 11.2}]}, "ground_state": {"method": "r²SCAN", "program": "dft", "energy_above_hull_meV_per_atom": 7}, "notes_on_the_results": {"notes": ["By their coarse meshes of k-points, the list's energies can be several meV off.", "The magnetic order is undecided, since the lowest states are too close to rank with confidence. One of them has opposed spins and no net moment, and the values are for another.", "This is the lowest state found from 13 collinear starts. The list's distances and energies, per Mn, are from rougher runs with fewer k-points, on the structure relaxed from parallel spins. With the full k-points, and relaxed only where that promised a gain, the best other state lies 2.4 meV per Mn higher. The list leaves out further states, from +12.3 up."]}}